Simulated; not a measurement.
{"step": "a step that breaks As103–Al114, O137–Al138 and N248–H251 and forms As103–H251, which the search gave in place of As–As + NH₃ → As–NH₂ + H–As", "site": "one of the stack's own As–As bonds", "place": "1.2 Å into the In₀.₅Ga₀.₅As from interface 1, the upper As-terminated (001) face of In₀.₅Ga₀.₅As under Al₂O₃", "stack": "Al₂O₃ on As-terminated In₀.₅Ga₀.₅As(001)", "model": "The clean cell has 247 atoms and is 11.8 × 11.7 Å in the plane. It repeats 20 Å of In₀.₅Ga₀.₅As and 12 Å of amorphous Al₂O₃, with no vacuum. The cell is a periodic stack of 20 Å of In₀.₅Ga₀.₅As(001), at its own r²SCAN lattice in the plane, and 12 Å of amorphous Al₂O₃, of about 3.2 g/cm³. The alloy is ordered, with In and Ga in alternate planes that are normal to the interface. The channel's two faces have 13 As–Al and 4 As–H bonds, and 4 As–As between their own atoms. The film has just enough oxygen to close every shell. The learned potentials NEP89 and PET-MAD melted the film and cooled it over about 110 ps, with restraints that kept the faces' chosen bonds, the layers and a small dipole, and kept it from crystallising. It was chosen from several such quenches for a clean gap and a weak field in the channel, in r²SCAN. r²SCAN made and undid 12 defects in it, to let it settle, and relaxed its atoms and its period. A real interface has many local structures, and this is only one model. Its faces' As was allowed to bond to the film's metal but not to O, which sets a large dipole. Seven As atoms there are threefold. In HSE06 the film's bands, and probably its defects' levels with them, lie 1.7 eV lower against the channel than on a cation-terminated (001) face, and the barrier for electrons is 1.1 eV in place of 2.8. Measured barriers are nearer the latter.", "method": "Plane-wave PAW DFT in our DFT code, with waves that fade out about a cutoff of 510 eV and end at 561, the one k-point (¼, ¼, ¼) and 0.01 eV of Gaussian smearing. A model of springs sketched routes for this step, with its possible partners and the sides from which they meet. PET-MAD and another learned potential followed those, and proposed 5 routes. The meta-GGA r²SCAN took a single point at each one's top, and relaxed the ends of each, with all atoms free in a fixed lattice. It ran a climbing-image nudged elastic band of five inner images on 1 of them. The screened hybrid HSE06 then relaxed that route's ends and band again. The values in the double range-separated hybrid HISS are single points on HSE06's structures. The values in r²SCAN+rVV10 and the GGA RPBE are single points on r²SCAN's structures. The periodic images of each stage's fitted dipole are removed by this study's own model of layered dielectrics. Every functional's start, top and end were solved with a search for lower electronic states. This is one step at one site of one model, and another mechanism can be lower. The energies have no vibrations, tunnelling or temperature.", "known_errors": "Against 10 measured activation energies of H₂'s reaction with dangling bonds and of the H's loss, with zero-point terms, HSE06 was 0.35 eV off on average (16% of their size). That missed our marks, but beat predicting no change between like cases. The others' mean misses were: HISS 0.36 eV (17%), r²SCAN 0.39 eV (18%). At the Si and Ge of a channel, its barriers counted from H₂ in the gas were on average 0.33 eV too low (21%), and its energies to free an H atom 0.48 eV too high (18%). Some of the measured barriers count from H₂ dissolved in the oxide, which could move that first error by 0.1 eV (6%) either way. Those are all in Si, SiGe, SiC or SiO₂, and no other material's, passivant's or step's energy was checked. In 162 cases drawn at random, a wider search from another seed found a top over 0.1 eV lower in r²SCAN for 11, by up to 1.05 eV (65% of its barrier). In 124 cases, VASP's r²SCAN barrier on the same structures differed by 0.01 eV on average (0.9%).", "notes": ["The path was begun for the named step, so a more direct one between these ends can be much lower.", "In HSE06 and r²SCAN the step between the relaxed ends differs from its name, as As100–As103 is parted at both ends and As100–N248 is parted at both ends.", "In HSE06 and r²SCAN no part of the molecule ends on the bond's own As100.", "In r²SCAN another route's start, with the reactants placed otherwise, lies 0.15 eV under this one's, so the barrier from there is that much higher.", "In r²SCAN another route's end, with the products placed otherwise, lies 0.11 eV under this one's, so the barrier from there is that much higher."], "conventions": "The reaction energy is the end's less the start's. Each is this route's own local minimum, with the reactants or the products side by side, and their lowest form can lie well under it. Atoms keep their numbers in the clean stack, but for added ones and the site's own H, which follow those, and z runs across the layers. Each near atom is given in one periodic image, so a bond may cross the cell's edge. An IAO charge is an atom's charge in our DFT code's intrinsic atomic orbitals.", "bonds_in_HSE06": {"broken": ["As103–Al114", "O137–Al138", "N248–H251"], "formed": ["As103–H251"]}, "barrier_eV": {"HSE06": 1.23, "HISS": 1.29, "r²SCAN": 1.15, "r²SCAN+rVV10": 1.16, "RPBE": 1.17}, "reverse_barrier_eV": {"HSE06": 0.98, "HISS": 1.1, "r²SCAN": 1.01, "r²SCAN+rVV10": 1.01, "RPBE": 0.96}, "reaction_energy_eV": {"HSE06": 0.24, "HISS": 0.19, "r²SCAN": 0.14, "r²SCAN+rVV10": 0.15, "RPBE": 0.21}, "eV over the neutral site alone and NH₃ in the gas": {"start": {"HSE06": -0.03, "HISS": -0.22, "r²SCAN": -0.2, "r²SCAN+rVV10": -0.43, "RPBE": 0.68}, "top": {"HSE06": 1.2, "HISS": 1.07, "r²SCAN": 0.96, "r²SCAN+rVV10": 0.73, "RPBE": 1.84}, "end": {"HSE06": 0.22, "HISS": -0.03, "r²SCAN": -0.05, "r²SCAN+rVV10": -0.27, "RPBE": 0.88}}, "agreement_of_the_functionals": {"spread_of_the_barrier": "0.14 eV, or 11% of HSE06's barrier", "all_give_the_reaction_energy_one_sign": true}, "paths": {"HSE06": {"distance_along_it_angstrom": [0.0, 0.91, 1.95, 3.06, 4.29, 5.33, 6.47], "uncorrected_energy_eV": [0.0, 0.09, 1.23, 0.66, 0.39, 0.46, 0.24], "lengths_angstrom": {"As100–As103": [5.08, 5.22, 5.14, 5.26, 5.32, 4.98, 4.49], "As100–N248": [3.12, 3.06, 3.08, 3.03, 3.09, 3.12, 3.21], "As103–Al114": [2.61, 2.61, 2.73, 2.71, 2.68, 3.05, 3.53], "As103–H251": [3.11, 2.73, 1.73, 1.54, 1.54, 1.53, 1.52], "O137–Al138": [2.09, 2.14, 2.15, 2.14, 2.12, 2.34, 2.41], "N248–H251": [1.02, 1.02, 1.49, 2.39, 2.49, 2.48, 2.86]}}, "r²SCAN": {"distance_along_it_angstrom": [0.0, 1.06, 1.99, 2.98, 4.2, 5.07, 6.2], "uncorrected_energy_eV": [0.0, 0.13, 1.15, 0.63, 0.32, 0.36, 0.14], "lengths_angstrom": {"As100–As103": [5.07, 5.22, 5.1, 5.21, 5.3, 4.99, 4.52], "As100–N248": [3.13, 3.06, 3.07, 3.02, 3.09, 3.11, 3.17], "As103–Al114": [2.63, 2.63, 2.79, 2.77, 2.71, 3.03, 3.51], "As103–H251": [3.14, 2.68, 1.74, 1.53, 1.54, 1.53, 1.51], "O137–Al138": [2.2, 2.38, 2.4, 2.37, 2.33, 2.43, 2.51], "N248–H251": [1.02, 1.02, 1.49, 2.33, 2.49, 2.49, 2.84]}}}, "hydrogen's_vibrations_in_r²SCAN": {"moving_atoms_with_all_others_held": ["H251"], "harmonic_modes_per_cm": {"start": [996, 1211, 3311], "top": ["1007i", 1001, 1167], "end": [516, 715, 2138]}, "zero_point_energy_to_add_eV": {"barrier": {"H": -0.208, "D": -0.147}, "reverse_barrier": {"H": -0.075, "D": -0.053}, "reaction_energy": {"H": -0.133, "D": -0.094}}}, "rates": {"about": "Estimates as (kT/h) exp(−barrier/kT), with any zero-point term above, and with no entropy or tunnelling. They are for atoms that already lie as at that end, so the supply of a reactant isn't in them. A barrier under 0.15 eV has none, nor has a path with no top between its ends, or an end that is held or that lies over a dip. The isotope ratio is from the harmonic partition functions of the modes above. An error of 0.1 eV is a factor of 18 at 125 °C, and of 6 at 400 °C.", "forward at 125 °C": {"log10_per_second": {"HSE06": 0.0, "HISS": -0.8, "r²SCAN": 1.0, "r²SCAN+rVV10": 0.9, "RPBE": 0.7}, "spread_in_decades": 1.8, "rate_over_that_with_D_for_every_moving_H": 5.9}, "forward at 400 °C": {"log10_per_second": {"HSE06": 5.5, "HISS": 5.0, "r²SCAN": 6.1, "r²SCAN+rVV10": 6.0, "RPBE": 5.9}, "spread_in_decades": 1.1, "rate_over_that_with_D_for_every_moving_H": 2.9}, "reverse at 125 °C": {"log10_per_second": {"HSE06": 1.5, "HISS": -0.1, "r²SCAN": 1.1, "r²SCAN+rVV10": 1.1, "RPBE": 1.7}, "spread_in_decades": 1.8, "rate_over_that_with_D_for_every_moving_H": 2.2}, "reverse at 400 °C": {"log10_per_second": {"HSE06": 6.4, "HISS": 5.5, "r²SCAN": 6.1, "r²SCAN+rVV10": 6.1, "RPBE": 6.5}, "spread_in_decades": 1.0, "rate_over_that_with_D_for_every_moving_H": 1.8}}, "electrons_in_HSE06": {"gap of In₀.₅Ga₀.₅As, eV": 0.52, "start": {"iao_charges": {"N248": -0.71, "H249": 0.32, "H250": 0.31, "H251": 0.32, "As100": -0.2, "As103": -0.35}}, "top": {"iao_charges": {"N248": -0.9, "H249": 0.28, "H250": 0.29, "H251": 0.17, "As100": -0.15, "As103": -0.31}}, "end": {"iao_charges": {"N248": -0.93, "H249": 0.28, "H250": 0.27, "H251": -0.01, "As100": -0.1, "As103": -0.14}}}, "ends_in_HSE06": {"start": [{"atom": "N248", "bonds_angstrom": {"H249": 1.018, "H251": 1.018, "H250": 1.022, "Al171": 2.007}, "bond_angles_degrees": [104.8, 106.8, 107.4, 109.1, 110.9, 117.1]}, {"atom": "H249", "bonds_angstrom": {"N248": 1.018}}, {"atom": "H250", "bonds_angstrom": {"N248": 1.022}}, {"atom": "H251", "bonds_angstrom": {"N248": 1.018}}, {"atom": "As100", "bonds_angstrom": {"As97": 2.458, "Ga92": 2.493, "In93": 2.649}, "bond_angles_degrees": [99.0, 100.2, 100.4]}, {"atom": "As103", "bonds_angstrom": {"Ga96": 2.413, "Al171": 2.473, "Al114": 2.607, "In95": 2.609}, "bond_angles_degrees": [72.6, 100.6, 108.2, 116.5, 120.5, 130.0]}], "end": [{"atom": "N248", "bonds_angstrom": {"H250": 1.009, "H249": 1.009, "Al171": 1.837}, "bond_angles_degrees": [107.0, 122.3, 122.9]}, {"atom": "H249", "bonds_angstrom": {"N248": 1.009}}, {"atom": "H250", "bonds_angstrom": {"N248": 1.009}}, {"atom": "H251", "bonds_angstrom": {"As103": 1.516}}, {"atom": "As100", "bonds_angstrom": {"Ga92": 2.475, "As97": 2.48, "In93": 2.658}, "bond_angles_degrees": [98.1, 98.3, 98.9]}, {"atom": "As103", "bonds_angstrom": {"H251": 1.516, "Ga96": 2.454, "Al171": 2.489, "In95": 2.656}, "bond_angles_degrees": [90.3, 90.6, 94.0, 98.2, 125.9, 135.5]}]}, "near_atoms_in_HSE06_angstrom": {"start": {"H251": [-1.44, 0.07, -0.07], "N248": [-1.49, -0.26, 0.89], "As103": [1.58, -0.66, -0.16], "H250": [-1.7, -1.26, 0.81], "Al171": [0.26, -0.02, 1.83], "H249": [-2.31, 0.18, 1.31], "In95": [-0.11, -2.22, -1.38], "O145": [0.73, 1.67, 2.24], "O246": [0.77, -1.76, 2.29], "As84": [-1.84, -0.72, -2.81], "Ga96": [3.01, 0.68, -1.57], "As100": [-2.31, 2.61, -0.04], "O151": [-0.8, -0.3, 3.45], "Al114": [2.57, -1.95, 1.88], "Ga92": [-3.27, 1.07, -1.75], "As87": [1.47, 2.24, -2.83], "In93": [-0.32, 3.63, -1.46], "Al180": [-0.62, -2.04, 3.32], "O191": [3.37, -0.53, 2.45], "Al117": [-0.37, 2.95, 2.95], "In79": [-0.16, 0.73, -4.27], "O128": [-2.19, -2.74, 2.81], "As98": [-1.37, -4.28, -0.08], "H105": [-4.73, -0.19, 0.96], "Al119": [-2.09, 0.53, 4.35], "O170": [-3.46, -0.42, 3.6], "O201": [-1.46, 4.19, 2.51], "Al135": [-2.95, -3.93, 1.63], "As99": [-5.19, 0.0, -0.48], "Al200": [-3.92, -2.11, 3.25], "As97": [-3.93, 4.45, -0.15], "O137": [1.0, -1.08, 6.67], "Al138": [0.68, -3.08, 7.16]}, "top, those over 0.1 Å from the start": {"H251": [0.0, 0.0, 0.0], "N248": [-1.22, -0.08, 0.84], "H250": [-1.63, -0.98, 0.61], "Al171": [0.23, -0.02, 2.0], "H249": [-1.97, 0.6, 0.91], "O151": [-0.74, -0.33, 3.59]}, "end, those over 0.1 Å from the start": {"H251": [0.16, 0.77, -1.01], "N248": [-1.44, -0.31, 1.11], "As103": [1.17, -0.22, -0.48], "H250": [-1.64, -0.21, 0.12], "H249": [-2.3, -0.09, 1.6], "In95": [-0.33, -2.24, -1.32], "O246": [0.9, -1.76, 2.14], "Ga96": [3.05, 0.79, -1.69], "O151": [-0.61, -0.37, 3.54], "Al114": [2.67, -2.06, 2.14], "As87": [1.47, 2.33, -2.91], "Al180": [-0.56, -2.09, 3.14], "Al119": [-1.95, 0.44, 4.34], "O137": [1.07, -0.98, 6.49], "Al138": [0.69, -3.24, 7.23]}}, "run_times": ["r²SCAN relaxation in our DFT code (247 atoms): 162 s on 16 vCPUs (AMD EPYC).", "r²SCAN single point with a search for lower states in our DFT code, 4 runs (247 to 251 atoms): 108 to 156 s each on 32 vCPUs (AMD EPYC, Intel Xeon).", "sketches of the reaction's routes from a model of springs: 5 s on 2 vCPUs (AMD EPYC).", "searches for saddles and their ends with a learned potential, and not DFT (251 atoms): 69 s on one shared H100.", "r²SCAN single point in our DFT code, 5 runs (251 atoms): 61 to 153 s each on 16 vCPUs (AMD EPYC, Intel Xeon).", "r²SCAN relaxation of a reaction's end in our DFT code, 10 runs (251 atoms): 222 to 628 s each on 16 vCPUs (AMD EPYC, AMD EPYC 9755, Intel Xeon).", "search of the reaction's routes with the learned potential PET-MAD (251 atoms): 996 s on 16 vCPUs (AMD EPYC).", "r²SCAN elastic band in our DFT code (251 atoms): 3,579 s on 32 vCPUs (Intel Xeon).", "HSE06 relaxation in our DFT code (247 atoms): 280 s on 32 vCPUs (AMD EPYC).", "HSE06 single point with a search for lower states in our DFT code (247 atoms): 54 s on one H200.", "HSE06 relaxation of a reaction's end in our DFT code, 2 runs (251 atoms): 22 to 26 s each on one H100.", "HSE06 elastic band in our DFT code (251 atoms): 162 s on one H100.", "HSE06 single point with a search for lower states in our DFT code, 3 runs (251 atoms): 55 to 70 s each on one H100.", "HISS single point with a search for lower states in our DFT code, 3 runs (251 atoms): 71 to 77 s each on one H100.", "HISS single point with a search for lower states in our DFT code (247 atoms): 81 s on one H200.", "RPBE single point with a search for lower states in our DFT code, 4 runs (247 to 251 atoms): 78 to 205 s each on 32 vCPUs (AMD EPYC, Intel Xeon).", "r²SCAN+rVV10 single point with a search for lower states in our DFT code, 4 runs (247 to 251 atoms): 88 to 226 s each on 32 vCPUs (AMD EPYC, Intel Xeon).", "r²SCAN displacements of hydrogen in our DFT code, 3 runs (251 atoms): 371 to 584 s each on 16 vCPUs (Intel Xeon)."]}